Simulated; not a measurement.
{"formula": "MgZn2O3", "space_group": "Cc", "property": "Pockels effect", "method": {"name": "r²SCAN perturbation theory for χ⁽²⁾, the Raman tensors, the Born charges and the vibrations at Γ, in a clamped cell at 0 K and at low optical frequency", "program": "The DFT code, with our own scripts for combining those by Veithen, Gonze and Ghosez's formula", "known_error": "In our tests on ten bulk crystals with gaps over 1.5 eV in r²SCAN, a main entry was typically 16% from the measured one and 0.6 to 1.3 times it, but three or four times off against films of AlN and GaN, and other entries were rougher."}, "notes": ["r is in Voigt's notation, with x along a, y along b and z normal to both. Symmetry gives the entries that aren't listed, and all change sign in the inverted crystal.", "Each largest value is over all polarisations of the light and directions of the field. The field's sense, which isn't given, is the one that makes r positive, and its parts' signs follow that.", "A field E changes the refractive index n by −n³rE/2.", "The electrons' and the ions' parts are given for the six largest entries only.", "r²SCAN can make the gap of an oxide of Zn far too narrow and the electrons' response too large, as in our tests it made ZnO's d₃₃ three times what Zu et al. (arXiv:2304.14532) measured.", "The remaining notes are on the crystal's structure and ground state.", "The gap of an oxide of Zn, Cd, In or tetravalent Sn in r²SCAN is often half the real one."], "values": {"largest_r_pm_per_V": 2.47, "largest_n3r_pm_per_V": 17.5, "largest_n3r_over_the_permittivity_along_the_field_pm_per_V": 2.32, "of_the_largest_r": {"light_polarised": "at θ = 71° from z and φ = 0° from x", "field": "at θ = 69° from z and φ = 0° from x", "electrons_part_pm_per_V": 1.79, "ions_part_pm_per_V": 0.68, "clamped_permittivity_along_the_field": 7.54, "vibrations_that_give_most": [{"frequency_cm-1": 428, "part_pm_per_V": 0.31, "kinetic_energy": "81% on O and 11% on Zn"}, {"frequency_cm-1": 466, "part_pm_per_V": 0.2, "kinetic_energy": "80% on O and 14% on Mg"}, {"frequency_cm-1": 410, "part_pm_per_V": 0.09, "kinetic_energy": "83% on O and 13% on Zn"}]}, "r_pm_per_V": {"r33": -2.37, "r11": 1.75, "r62": -1.73, "r21": -1.73, "r13": 1.27, "r51": 1.2, "r23": 1.16, "r42": 1.09, "r31": 0.05, "r53": -0.02}, "electrons_parts_pm_per_V": {"r33": -1.91, "r11": 1.25, "r62": -1.28, "r21": -1.29, "r13": 0.91, "r51": 0.91}, "ions_parts_pm_per_V": {"r33": -0.47, "r11": 0.5, "r62": -0.44, "r21": -0.44, "r13": 0.36, "r51": 0.29}, "refractive_indices_for_light_polarised": {"along b": 1.919, "at θ = 66° from z and φ = 0° from x": 1.919, "at θ = 24° from z and φ = 180° from x": 1.928}}, "structure": {"cell": {"a": 5.576, "b": 9.65, "c": 5.587, "beta": 109.62}, "sites": [["Mg", "4a", 0, 0.0844, 0], ["Zn", "4a", 0.0005, 0.2495, 0.5022], ["Zn", "4a", 0.0031, 0.4174, 0.0023], ["O", "4a", 0.3742, 0.0837, 0.1265], ["O", "4a", 0.377, 0.25, 0.6264], ["O", "4a", 0.3783, 0.4184, 0.1275]], "relaxed_in": "r²SCAN", "starting_structure": "a calculated one from the Alexandria database"}, "ground_state": {"method": "r²SCAN", "program": "dft", "energy_above_hull_meV_per_atom": 47, "magnetic_order": "none"}, "notes_on_the_results": {"notes": ["The electrons' response keeps r²SCAN's own gap, which is about 2.0 eV on its k-mesh, though a mesh can miss the band edges. The cell is clamped, as above its acoustic resonances, so the part that a piezoelectric strain adds is left out.", "The product n³r is largest for about the same light and field as r.", "The ratio of n³r to the clamped permittivity along the field is largest for about the same light and field as r."]}, "run_times": {"this_property": ["r²SCAN DFPT Raman tensors and χ⁽²⁾ with their ground state (12 atoms, 4×4×4 k-mesh, 6×6×6 k-mesh for the density and further k-points of its own for the field's response): 3.2 min on 16 vCPUs (AMD EPYC).", "r²SCAN DFPT Γ-point phonons, permittivity and Born charges with their ground state (12 atoms, 96 k-points, further k-points of its own for the field's response): 63 s on 16 vCPUs (AMD EPYC).", "Together these used 68 vCPU-minutes."]}}